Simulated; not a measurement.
{"reaction": "Pb(OtBu)4 → Pb(OtBu)3 + OtBu", "what": "Loss of OtBu from tetrakis(tert-butoxo)lead as a radical, in the gas", "ligands": {"OtBu": "tert-butoxo"}, "about": "Each species is calculated as one uncharged molecule in vacuum, in its lowest form found, whatever its form in a real solid, liquid or vapour. Molecules are chosen to fill series, and some have never been made.", "series": ["Loss of OtBu from M(OtBu)4 as a radical, in the gas", "Loss of X from PbX4 as a radical, in the gas"], "method": {"program": "The DFT code, in Gaussian basis sets, with all electrons and scalar relativity (X2C).", "structures": "Shapes, conformers and spins were searched with the learned potential OrbMol-v2. The lowest few of each spin were then relaxed in PBE0-D3(BJ), which also gave the harmonic vibrations. That used x2c-TZVPPall on C and H, and the energies' basis on other atoms.", "energies": "Single points on those structures, each with a search for lower electronic states, in x2c-TZVPPall (quadruple zeta from K on) with added diffuse functions, and with no counterpoise correction. Open shells are unrestricted, and so is a singlet where that lowers it. Each species has the spin that is lowest in ωB97M-V, which is the main method. ωB97M(2) is a double hybrid.", "thermal_terms": "An ideal gas at 1 bar, of rigid rotors with PBE0-D3(BJ)'s unscaled harmonic vibrations. The entropy of modes under about 100 cm⁻¹ is damped by Grimme's formula. Only one conformer counts, so entropies and free energies of floppy molecules are rough. All the methods share these terms, and the spin–orbit shift.", "charges_and_bond_orders": "Intrinsic charges and spin populations come from the DFT code's own form of intrinsic atomic orbitals, and bond orders are Wiberg–Mayer indices in similar orbitals.", "spin_orbit_coupling": "Its shift is that of self-consistent two-component PBE0, in a triple-zeta basis with spin–orbit core potentials on heavy atoms. A light degenerate radical has its first-order lowering instead, and a free F, Cl or Br atom has its hydride's shift plus that lowering (an atom's from the DFT code's built-in PBE atom)."}, "check_against_measurements": "This reaction counts as unchecked, as the check had too few cases like it. On 36 measured main-group bond enthalpies (nearly all to H, halogens or alkyls, and none of them to Ga or In), ωB97M-V is off by a mean of 10 kJ/mol (3.1%), and passes the marks that were set beforehand.", "check_of_the_search": "Of 139 random reactions that were searched again, with 2.5 times the effort and other random starts, 0 of 263 species and 2 of 32 saddles came out over 4 kJ/mol lower. The largest fall in a barrier was 41 kJ/mol (13%). The reaction enthalpies moved by a mean of 0.1 kJ/mol (0.04%). That leaves out 1 whose repeat hadn't ended.", "products_less_reactants": {"enthalpy_at_298_K_kJ_per_mol": {"ωB97M-V": 211.7, "PBE0-D3(BJ)": 181.0, "r²SCAN-D4": 167.7, "ωB97M(2)": 221.2}, "agreement": "The 4 values agree on its sign. They span 54 kJ/mol, or 25% of ωB97M-V's.", "its_parts_kJ_per_mol": {"ωB97M-V electronic energy": 222.8, "spin–orbit shift": -0.6, "PBE0-D3(BJ) zero-point energy": -11.8, "heating to 298 K": 1.3}, "PBE0-D3(BJ)_entropy_at_298_K_J_per_mol_K": 210, "ωB97M-V_Gibbs_energy_at_1_bar_kJ_per_mol": {"298 K": 149, "500 K": 104, "700 K": 58}, "D3(BJ)_dispersion's_part_of_PBE0's_value_kJ_per_mol": 27.1}, "the_broken_bond_in_PBE0-D3(BJ)": {"ligand": "OtBu", "distances_Å": {"Pb–O": 2.064}, "bond_order": 0.7, "relaxed_force_constant_N_per_m": 242, "ligand's_intrinsic_charge_e": -0.39, "ligand's_Bader_charge_e": -0.51, "electronic_energy_to_part_the_unrelaxed_fragments_kJ_per_mol": 222, "their_relaxation_afterwards_kJ_per_mol": {"the rest": -26, "the ligand": -5}}, "ceilings_on_the_rate": {"method": "A rough ceiling, as no path was searched: the equilibrium constant, times the rate at which the two products would rejoin if every collision of hard spheres 5 Å across did so, and at most kT/h. A barrier to rejoining, a change of spin or the need to line up makes the real rate lower, perhaps by powers of ten. It's the forward rate alone, in the high-pressure limit, so a small molecule at a reactor's pressure can be far slower, and a surface far faster. The rates aren't checked against measurements, and an error of 10 kJ/mol changes one 8-fold at 300 °C. The methods share their entropies, whose error can be tenfold too, and isn't in the spread.", "200 °C": {"log10_of_the_rate_per_s": {"ωB97M-V": -2.4, "PBE0-D3(BJ)": 1.0, "r²SCAN-D4": 2.4, "ωB97M(2)": -3.5}, "spread_across_methods_in_powers_of_ten": 5.9, "in_ωB97M-V": {"set_by": "the products' parting", "ΔH_kJ_per_mol": 210, "log10_of_the_prefactor_of_exp(−ΔH/RT)_per_s": 20.8}}, "300 °C": {"log10_of_the_rate_per_s": {"ωB97M-V": 1.7, "PBE0-D3(BJ)": 4.5, "r²SCAN-D4": 5.7, "ωB97M(2)": 0.8}, "spread_across_methods_in_powers_of_ten": 4.9, "in_ωB97M-V": {"set_by": "the products' parting", "ΔH_kJ_per_mol": 209, "log10_of_the_prefactor_of_exp(−ΔH/RT)_per_s": 20.8}}, "400 °C": {"log10_of_the_rate_per_s": {"ωB97M-V": 4.6, "PBE0-D3(BJ)": 7.0, "r²SCAN-D4": 8.0, "ωB97M(2)": 3.9}, "spread_across_methods_in_powers_of_ten": 4.2, "in_ωB97M-V": {"set_by": "the products' parting", "ΔH_kJ_per_mol": 208, "log10_of_the_prefactor_of_exp(−ΔH/RT)_per_s": 20.8}}}, "species": [{"species": "Pb(OtBu)4", "name": "tetrakis(tert-butoxo)lead", "formula": "C16H36O4Pb", "spin": "singlet", "starts_relaxed": {"by the learned potential": 48, "by DFT, until clearly higher": 2}, "in_PBE0-D3(BJ)": {"bonds_to_the_centre": [{"ligand": "OtBu", "count": 4, "distances_Å": {"Pb–O": 2.064}, "bond_order": 0.7, "relaxed_force_constant_N_per_m": 242, "ligand's_intrinsic_charge_e": -0.39}], "angles_degrees": {"O–Pb–O": [108, 109, 112]}, "centre's_charge_e": {"intrinsic": 1.56, "Bader": 2.03}, "dipole_moment_D": 0.03, "highest_filled_level_eV": -7.41, "orbital_gap_eV": 4.85, "zero_point_energy_kJ_per_mol": 1315.2, "entropy_at_298_K_J_per_mol_K": 770, "strongest_harmonic_infrared_bands_[cm⁻¹,km/mol]": [[951, 361], [1208, 544], [1389, 136], [3136, 177], [3138, 111]], "atoms_Å": "Pb 0.000 0.000 0.000; C 2.468 -1.179 -2.342; C 1.127 -0.595 -2.759; C 1.234 0.084 -4.119; C 0.058 -1.677 -2.796; O 0.757 0.453 -1.866; H 2.797 -1.948 -3.045; H 2.397 -1.633 -1.350; H 3.226 -0.394 -2.313; H 0.270 0.505 -4.407; H 1.966 0.892 -4.077; H 1.547 -0.632 -4.882; H 0.281 -2.425 -3.559; H -0.920 -1.242 -3.008; H 0.005 -2.203 -1.837; C 2.655 1.590 1.028; C 1.406 2.456 1.106; C 1.299 3.355 -0.118; C 1.420 3.286 2.384; O 0.236 1.650 1.217; H 3.560 2.201 1.056; H 2.678 1.026 0.090; H 2.684 0.885 1.860; H 2.162 4.021 -0.191; H 0.397 3.966 -0.055; H 1.254 2.756 -1.030; H 2.270 3.971 2.388; H 0.501 3.868 2.462; H 1.491 2.633 3.255; C 1.586 -3.265 2.308; C 0.427 -2.447 1.752; C -0.180 -1.584 2.848; C -0.627 -3.356 1.138; O 1.017 -1.637 0.738; H 2.339 -2.606 2.741; H 2.052 -3.845 1.510; H 1.235 -3.953 3.080; H -0.532 -2.196 3.681; H 0.555 -0.872 3.226; H -1.044 -1.028 2.470; H -1.439 -2.765 0.708; H -1.054 -4.024 1.889; H -0.182 -3.965 0.349; C -4.260 -0.113 -0.586; C -2.983 0.574 -0.121; C -3.161 1.155 1.274; C -2.583 1.663 -1.108; O -2.009 -0.466 -0.091; H -4.518 -0.924 0.095; H -4.122 -0.531 -1.584; H -5.090 0.596 -0.614; H -2.233 1.616 1.618; H -3.944 1.917 1.285; H -3.440 0.365 1.974; H -2.371 1.231 -2.087; H -1.691 2.193 -0.759; H -3.376 2.405 -1.217"}}, {"species": "Pb(OtBu)3", "name": "tris(tert-butoxo)lead", "formula": "C12H27O3Pb", "spin": "doublet", "⟨S²⟩_in_ωB97M-V": 0.768, "starts_relaxed": {"by the learned potential": 48, "by DFT, until clearly higher": 2}, "in_PBE0-D3(BJ)": {"bonds_to_the_centre": [{"ligand": "OtBu", "count": 3, "distances_Å": {"Pb–O": 2.128}, "bond_order": 0.69, "relaxed_force_constant_N_per_m": 154, "ligand's_intrinsic_charge_e": -0.37}], "angles_degrees": {"O–Pb–O": [103, 104]}, "centre's_charge_e": {"intrinsic": 1.11, "Bader": 1.48}, "centre's_intrinsic_spin_population": 0.24, "dipole_moment_D": 0.95, "highest_filled_level_eV": -6.8, "orbital_gap_eV": 2.4, "zero_point_energy_kJ_per_mol": 982.2, "entropy_at_298_K_J_per_mol_K": 658, "strongest_harmonic_infrared_bands_[cm⁻¹,km/mol]": [[1203, 451], [1379, 123], [3048, 167], [3126, 89], [3134, 228]], "atoms_Å": "Pb 0.000 0.000 0.000; C -3.474 0.390 2.672; C -2.625 0.874 1.499; C -3.340 0.568 0.185; C -2.355 2.369 1.613; O -1.410 0.159 1.587; H -2.951 0.576 3.612; H -4.432 0.913 2.697; H -3.659 -0.681 2.587; H -4.320 1.047 0.154; H -2.758 0.948 -0.660; H -3.480 -0.510 0.074; H -3.287 2.938 1.605; H -1.827 2.583 2.544; H -1.738 2.705 0.776; C 1.833 1.732 -2.271; C 0.773 2.600 -1.597; C 0.136 3.528 -2.627; C 1.398 3.404 -0.464; O -0.281 1.803 -1.096; H 2.325 1.092 -1.533; H 1.376 1.110 -3.043; H 2.603 2.350 -2.738; H -0.313 2.945 -3.433; H 0.881 4.203 -3.054; H -0.646 4.126 -2.157; H 0.636 4.010 0.028; H 2.179 4.068 -0.839; H 1.841 2.733 0.275; C 1.508 1.002 3.236; C 2.129 -0.044 2.317; C 3.648 -0.052 2.461; C 1.571 -1.427 2.645; O 1.873 0.292 0.969; H 1.893 1.993 2.987; H 1.741 0.793 4.282; H 0.423 1.010 3.119; H 4.053 0.925 2.194; H 4.085 -0.799 1.796; H 3.938 -0.281 3.488; H 1.967 -2.168 1.947; H 0.479 -1.419 2.586; H 1.846 -1.727 3.658"}}, {"species": "OtBu", "name": "tert-butoxyl radical", "formula": "C4H9O", "smiles": "CC(C)(C)[O]", "spin": "doublet", "⟨S²⟩_in_ωB97M-V": 0.754}], "run_times": ["search over shapes, conformers and spins, with the learned potential OrbMol-v2, 3 runs (14 to 57 atoms): 17 to 857 s each on 4 vCPUs (AMD EPYC, Intel Xeon).", "PBE0-D3(BJ) relaxations and vibrations, in the DFT code (57 atoms): 875 s on 32 vCPUs (AMD EPYC).", "single points in four functionals, with PBE0's charges and bond orders, in the DFT code (57 atoms): 309 s on 32 vCPUs (AMD EPYC).", "PBE0-D3(BJ) relaxations and vibrations, in the DFT code (43 atoms): 7,215 s on 16 vCPUs (AMD EPYC).", "single points in four functionals, with PBE0's charges and bond orders, in the DFT code (43 atoms): 462 s on 16 vCPUs (AMD EPYC).", "PBE0-D3(BJ) relaxations and vibrations, in the DFT code (14 atoms): 50 s on 4 vCPUs (AMD EPYC).", "single points in four functionals, with PBE0's charges and bond orders, in the DFT code (14 atoms): 85 s on 4 vCPUs (AMD EPYC).", "PBE0 single points without and with spin–orbit coupling, in the DFT code, 2 runs (43 to 57 atoms): 78 to 449 s each on 16 vCPUs (AMD EPYC).", "PBE0 single points without and with spin–orbit coupling, in the DFT code (14 atoms): 50 s on 4 vCPUs (AMD EPYC).", "PBE0-D3(BJ) single points of the two unrelaxed fragments, in the DFT code (43 atoms): 50 s on 16 vCPUs (AMD EPYC)."]}